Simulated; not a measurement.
{"formula": "La4CuO7", "space_group": "C2/m", "property": "surface energy and band edges", "of": {"face": "(0 1 0)", "termination": "La4CuO7, with La4CuO7 at 2.02 Å beneath it as cut"}, "method": {"name": "r²SCAN on a slab", "program": "dft", "known_error": "Magnets with a gap are untested, and on ten faces of other crystals ionisation energies were on average 0.8 eV too low in r²SCAN and 0.4 eV off in HSE06, and up to 1.7 and 1.1 too low."}, "notes": ["The slab was started in the crystal's magnetic order, and no other was tried at the face.", "The band edges are the crystal's own, and leave out the face's states in the gap.", "The moments are sizes, for each element's outermost atoms, however deep those lie. Each is within a sphere whose radius is about 0.4 of its atom's shortest bond, so a change in that bond at the face changes the value by that alone.", "The cut breaks 17.8 La–O (2.36 to 2.78 Å) and 2.2 Cu–O (2.02 Å) bonds per nm², for the two new faces together.", "The slab's atoms weren't shaken in DFT, so any distortion that orders the orbitals at the face may have been missed. In our tests with a U on six faces whose ions have a choice of orbitals, shaking lowered two surface energies, by 12 and 23%.", "The slab is bare and stoichiometric. A learned potential (PET-OMat) chose its cut and starting positions, from which r²SCAN relaxed it, with its middle held. A reconstruction may have been missed.", "The remaining notes are on the crystal's structure and ground state.", "r²SCAN can choose the wrong magnetic order, or give one to a crystal that really has none."], "caution": "The crystal's structure or ground state is in some doubt; see the notes after the results.", "structure": {"cell": {"a": 13.37, "b": 4.047, "c": 9.219, "beta": 133.11}, "sites": [["La", "4i", 0.2551, 0, 0.8482], ["La", "4i", 0.4177, 0, 0.6185], ["Cu", "2a", 0, 0, 0], ["O", "2b", 0, 0.5, 0], ["O", "4i", 0.0823, 0, 0.894], ["O", "4i", 0.2046, 0, 0.5559], ["O", "4i", 0.3669, 0, 0.2987]], "relaxed_in": "r²SCAN", "starting_structure": "a calculated one, made by putting other elements into a structure from the Materials Project or the Crystallography Open Database and relaxing it with the learned potential PET-OMat", "slab": {"atoms": 216, "thickness_A": 18.2, "surface_cell": {"a": 9.22, "b": 19.52, "gamma": 90.5}}}, "values": {"surface_energy_J_per_m2": 1.11, "ionisation_energy_eV": 3.77, "electron_affinity_eV": 2.71, "gap_at_face_eV": 0.87, "empty_surface_states_below_conduction_bottom_eV": 0.2, "tensile_surface_stress_averaged_over_directions_N_per_m": 1.1, "outer_atoms_move_out_from_slab_middle_A": {"O": {"least": -0.28, "greatest": 0.03}, "La": -0.09, "Cu": -0.24}, "moment_within_spheres_of_topmost_atoms_μB": {"Cu": 0.35}, "their_moment_within_spheres_in_the_crystal_μB": {"Cu": 0.45}}, "ground_state": {"method": "r²SCAN", "program": "dft", "energy_above_hull_meV_per_atom": 0, "magnetic_order": "antiferromagnetic"}, "notes_on_the_results": {"notes": ["A calculation of the band edges in HSE06 failed.", "The remaining notes are on the crystal's structure and ground state.", "Without a U, the gap in r²SCAN of a compound with moments on an open d shell can be several times too narrow."]}, "run_times": {"this_property": ["The learned potential PET-OMat, first guess at the structure, which DFT may not use (24 atoms): 11 s on 4 vCPUs (AMD EPYC).", "The learned potential PET-OMat, screening and relaxations of candidate slabs, 6 runs: from 13 s (at most 96 atoms) to 7.9 min (at most 96 atoms, 13 faces) on 16 vCPUs (AMD EPYC), summing to 16 min.", "r²SCAN relaxation in a fixed cell, 6 runs (spin-polarised, cell with vacuum): from 22 s (48 atoms, 6 k-points, 6 steps) to 6.3 min (120 atoms, 10 k-points, 5 steps) on 16 vCPUs (AMD EPYC), summing to 17 min.", "r²SCAN relaxation in a fixed cell (192 atoms, 10 k-points, spin-polarised, cell with vacuum, 9 steps): 11 min on 32 vCPUs (AMD EPYC).", "r²SCAN single point, 11 runs (spin-polarised): from 8 s (24 atoms, 36 k-points) to 6.5 min (192 atoms, 3 k-points, cell with vacuum) on 16 vCPUs (AMD EPYC), summing to 17 min.", "r²SCAN single point, 4 runs (spin-polarised, cell with vacuum): from 4.6 min (120 atoms, 21 k-points) to 39 min (192 atoms, 21 k-points) on 32 vCPUs, summing to 75 min.", "r²SCAN single point with band energies, 2 runs (spin-polarised): 7 s (24 atoms, 18 k-points, bands at 1 k-point) and 1.7 min (72 atoms, 9 k-points, bands at 20 k-points, cell with vacuum) on 16 vCPUs (AMD EPYC).", "r²SCAN single point with band energies, 2 runs (spin-polarised, cell with vacuum): 8.1 min (216 atoms, 8 k-points, bands at 10 k-points) and 38 min (192 atoms, 21 k-points, bands at 11 k-points) on 32 vCPUs.", "HSE06 single point with band energies (24 atoms, 18 k-points, bands at 3 k-points, spin-polarised): 53 s on 16 vCPUs (AMD EPYC).", "HSE06 single point (48 atoms, 4 k-points, spin-polarised, cell with vacuum): 43 min on 16 vCPUs (AMD EPYC).", "HSE06 single point, out of memory (144 atoms, 2 k-points, spin-polarised, cell with vacuum): 26 s on 16 vCPUs (AMD EPYC).", "Together these used 96 vCPU-hours.", "These runs were for 4 cuts of its faces together."]}}